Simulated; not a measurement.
{"formula": "Ca3Y2TaN6", "space_group": "C2/m", "property": "Bader charges", "method": {"name": "r²SCAN, with Bader's analysis of the density", "program": "our DFT code", "known_error": "In our tests on over 100 crystals, our DFT code's and VASP's mean charges of an element differed by 0.01 e in the median, and by about 0.3 e at most, in perchlorates, where our DFT code's match a calculation with all the electrons."}, "notes": ["A Bader charge is not an oxidation state: in a salt it's usually smaller, and in an alloy it also counts how the atoms share the space.", "Our own script averages the atoms' charges, and gives any maximum of the density on a bond between two like atoms of a non-metal or metalloid to those atoms.", "Electrons between the atoms, as in an electride, count as an atom's unless the density has a maximum there.", "The values leave out spin–orbit coupling."], "caution": "The crystal's structure or ground state is in some doubt; see the notes after the results.", "values": {"mean_charges_e": {"Ca": 1.44, "Y": 1.98, "Ta": 2.53, "N": -1.8}, "mean_basin_volumes_Å3": {"Ca": 11.9, "Y": 12.7, "Ta": 10.5, "N": 15.8}}, "structure": {"cell": {"a": 5.86, "b": 10.153, "c": 5.937, "beta": 109.26}, "sites": [["Ca", "2a", 0, 0, 0], ["Ca", "4g", 0, 0.3359, 0], ["Y", "4h", 0, 0.1667, 0.5], ["Ta", "2d", 0, 0.5, 0.5], ["N", "4i", 0.2688, 0, 0.7168], ["N", "8j", 0.2253, 0.348, 0.7203]], "relaxed_in": "r²SCAN", "starting_structure": "a calculated one from the Alexandria database"}, "ground_state": {"method": "r²SCAN", "program": "our DFT code", "energy_above_hull_meV_per_atom": 76, "magnetic_order": "ferromagnetic", "kind_of_order_is_decided_in_this_method": false}, "notes_on_the_results": {"notes": ["The remaining notes are on the crystal's structure and ground state.", "The magnetic order is undecided, since no order with opposed spins was tried. DFT often gives a metal weak moments that the real one lacks, so this one's may not be real.", "The ground state's Fermi level lies about 0.5 eV below a gap of about 1.3 eV, with 1 hole between them for every 12 atoms."]}, "run_times": {"this_property": ["Our DFT code, r²SCAN single point with Bader charges (12 atoms, 576 k-points, spin-polarised): 34 s on 16 vCPUs (AMD EPYC)."]}}